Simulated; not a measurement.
{"formula": "Ba3Cu2Sc2O5S2", "space_group": "I4/mmm", "property": "spin–orbit splittings at the band edges", "method": {"name": "r²SCAN with spin–orbit coupling", "program": "dft", "known_error": "In our tests on 11 semiconductors with no atom heavier than tellurium, r²SCAN's split-off energies were typically 5% under the measured ones (in Carrier and Wei, arXiv:cond-mat/0403409), while its gaps are usually too narrow, and its spin splittings have had only one test against measurement (Sakano et al., arXiv:1205.3005)."}, "notes": ["The bands, and so the gap, were made self-consistent with spin–orbit coupling, with no atom moved.", "The crystal has an inversion, which with time reversal keeps every level twofold, so no band's spins are split.", "Coordinates of k are in the reciprocal axes of the conventional cell.", "The remaining notes are on the crystal's structure and ground state.", "r²SCAN puts Cu's and Ag's filled d levels too high, so such a compound's gap is typically 0.8 to 1.5 eV too narrow, and can close."], "values": {"r²SCAN_gap_without_the_coupling_eV": 2.02, "r²SCAN_gap_with_the_coupling_eV": 2.0, "valence_top_at": "Γ", "conduction_bottom_at": "zone-boundary point k = (0, 0, 1)", "valence_spin_splitting_meV": 0, "valence_spin_splitting_coefficient_α_eV_Å": 0, "conduction_spin_splitting_meV": 0, "conduction_spin_splitting_coefficient_α_eV_Å": 0}, "measured": ["Measured: band gap 3.24 eV (powder, diffuse reflectance).", "Measured: band gap 3.27 eV (powder, diffuse reflectance)."], "structure": {"cell": {"a": 4.136, "c": 27.257}, "sites": [["Ba", "2a", 0, 0, 0], ["Ba", "4e", 0, 0, 0.1462], ["Cu", "4d", 0, 0.5, 0.25], ["Sc", "4e", 0, 0, 0.4272], ["O", "2b", 0, 0, 0.5], ["O", "8g", 0, 0.5, 0.0832], ["S", "4e", 0, 0, 0.2969]], "relaxed_in": "r²SCAN", "starting_structure": "a calculated one from the Open Quantum Materials Database"}, "ground_state": {"method": "r²SCAN", "program": "dft", "energy_above_hull_meV_per_atom": 27, "magnetic_order": "none"}, "notes_on_the_results": {"notes": ["Without the coupling, neither edge is a threefold level that lies clear of the other bands, so no split-off energy is given."]}, "run_times": {"this_property": ["r²SCAN+SOC single point with band energies (14 atoms, 49 k-points, with a search for the band edges over many further k-points): 33 s on 16 vCPUs (AMD EPYC)."]}}